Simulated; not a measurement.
{"series": "Pairs of H in oxygen vacancies in amorphous InGaZnO₄ of low density (5.24 g/cm³)", "what_changes": "the site, named by the metals about the O that was taken out", "about": "These values are gathered from the members' own records, and the series may have further members that aren't given here. A pair of members is compared in the methods that have both. The methods disagree on it if two put it in opposite orders, each by more than any stated margin, and it's otherwise too close to tell if one is within that margin. Signs are counted likewise. A percentage is null where the mean size is within the margin. Agreement between methods doesn't show that they're right.", "quantities": [{"quantity": "the level (+2/0) from the conduction edge, in eV", "methods_and_checks": ["Plane-wave PAW DFT, in periodic amorphous cells of about 72 metal atoms that a learned potential quenched and r²SCAN relaxed. r²SCAN found the structures, and the hybrids are single points there. DD-PBE0 has 1/ε∞ of exact exchange, and HISS is a double range-separated hybrid. \"HSE06, relaxed\" is no single point, but has each structure converged again in HSE06. At each charge DFT relaxed starting structures about the site, and for a full shell that stayed there a learned potential proposed more. The lowest form at the site was taken, which needn't be the lowest in the cell. Where hops were searched, it then settled, step by step, into any lower minimum that it reaches with its electrons kept, either over less than 0.2 eV or, if that minimum is no hop away, by a way no higher than its lowest hop. Values are for the settled form unless they say otherwise. At charge 0 only forms with both H on metals were searched, and others may lie lower. At +2, which was searched less widely, the pair is H₂, or one H on metal with a hydroxyl near it. A formation energy has the Fermi level at the conduction edge, counts O from ½O₂ and H from ½H₂ at rest, and has Kumagai and Oba's correction for a charge's images. A level (q/q′) is the Fermi level at which those charges tie. Levels are counted from the same method's conduction edge in the perfect cell, with its atoms at rest, so a negative one is in the gap and a positive one in the band. A site that has no such form, as one that traps nothing, has no value. From each method's conduction edge, 29 levels lay on average 0.57 eV higher in r²SCAN than in the RPA with G₀W₀'s edge, and 0.40 higher in HSE06 (19 and 14% of G₀W₀'s gap). DD-PBE0's and HISS's differed from the RPA's by 2 and 5% of it (root mean squares), though their gaps are 17% wider. In a larger sample r²SCAN's offset from the RPA was about 60% greater in Ga₂O₃ than in In-rich films, and HSE06's 35% (from seven and eight levels), so both probably understate a fall in levels with Ga. Shallow forms may ionise in a larger cell, and are commonest in films with little Ga. We found no measured thermodynamic level or formation energy of this defect in an amorphous film, so those and their trends with composition are unchecked. HSE06's gap of amorphous InGaZnO₄ is 21% under measured ones, and DD-PBE0's and HISS's are 8 to 9% over."], "members": [{"member": "cell 1, site 110 (InGaZn)", "r²SCAN": 0.55, "HSE06": 0.35, "DD-PBE0": -0.16, "HISS": 0.0, "HSE06, relaxed": 0.32}, {"member": "cell 2, site 117 (In2Zn2)", "r²SCAN": 0.46, "HSE06": 0.26, "DD-PBE0": -0.28, "HISS": -0.16, "HSE06, relaxed": 0.22}, {"member": "cell 3, site 140 (Ga2Zn)", "r²SCAN": 0.54, "HSE06": 0.35, "DD-PBE0": -0.14, "HISS": 0.05, "HSE06, relaxed": 0.31}, {"member": "cell 4, site 124 (In2Zn2)", "r²SCAN": 0.52, "HSE06": 0.34, "DD-PBE0": -0.14, "HISS": 0.1, "HSE06, relaxed": 0.29}, {"member": "cell 5, site 151 (Ga2Zn)", "r²SCAN": 0.41, "HSE06": 0.25, "DD-PBE0": -0.29, "HISS": -0.17, "HSE06, relaxed": 0.23}, {"member": "cell 6, site 159 (In2Ga)", "r²SCAN": 0.46, "HSE06": 0.3, "DD-PBE0": -0.2, "HISS": -0.02, "HSE06, relaxed": 0.27}, {"member": "cell 7, site 142 (Ga2Zn2)", "r²SCAN": 0.75, "HSE06": 0.55, "DD-PBE0": 0.03, "HISS": 0.2, "HSE06, relaxed": 0.51}, {"member": "cell 8, site 75 (Ga2Zn)", "r²SCAN": 0.56, "HSE06": 0.37, "DD-PBE0": -0.13, "HISS": 0.07, "HSE06, relaxed": 0.33}], "agreement": {"margin": 0.05, "all methods": {"on_each_member's_sign": {"agree": 0, "disagree": 7, "too_close_to_tell": 1}, "on_each_pair's_order": {"agree": 16, "disagree": 0, "too_close_to_tell": 12}}, "HSE06 against r²SCAN": {"on_each_member's_sign": {"agree": 8, "disagree": 0}, "on_each_pair's_order": {"agree": 16, "disagree": 0, "too_close_to_tell": 12}, "mean_difference": -0.185, "mean_absolute_difference_as_percent_of_the_mean_size": 34.8, "mean_absolute_difference_in_changes_between_members_as_percent_of_their_mean_size": 17.0}, "DD-PBE0 against r²SCAN": {"on_each_member's_sign": {"agree": 0, "disagree": 7, "too_close_to_tell": 1}, "on_each_pair's_order": {"agree": 18, "disagree": 0, "too_close_to_tell": 10}, "mean_difference": -0.695, "mean_absolute_difference_as_percent_of_the_mean_size": 130.8, "mean_absolute_difference_in_changes_between_members_as_percent_of_their_mean_size": 30.3}, "HISS against r²SCAN": {"on_each_member's_sign": {"agree": 3, "disagree": 2, "too_close_to_tell": 3}, "on_each_pair's_order": {"agree": 18, "disagree": 0, "too_close_to_tell": 10}, "mean_difference": -0.523, "mean_absolute_difference_as_percent_of_the_mean_size": 98.4, "mean_absolute_difference_in_changes_between_members_as_percent_of_their_mean_size": 67.5}, "HSE06, relaxed against r²SCAN": {"on_each_member's_sign": {"agree": 8, "disagree": 0}, "on_each_pair's_order": {"agree": 16, "disagree": 0, "too_close_to_tell": 12}, "mean_difference": -0.221, "mean_absolute_difference_as_percent_of_the_mean_size": 41.6, "mean_absolute_difference_in_changes_between_members_as_percent_of_their_mean_size": 21.1}}}, {"quantity": "the level (+2/0) from the conduction edge once each charge has made the most downhill of its lowest few hops, if any, in eV", "methods_and_checks": ["Plane-wave PAW DFT, in periodic amorphous cells of about 72 metal atoms that a learned potential quenched and r²SCAN relaxed. r²SCAN found the structures, and the hybrids are single points there. DD-PBE0 has 1/ε∞ of exact exchange, and HISS is a double range-separated hybrid. \"HSE06, relaxed\" is no single point, but has each structure converged again in HSE06. At each charge DFT relaxed starting structures about the site, and for a full shell that stayed there a learned potential proposed more. The lowest form at the site was taken, which needn't be the lowest in the cell. Where hops were searched, it then settled, step by step, into any lower minimum that it reaches with its electrons kept, either over less than 0.2 eV or, if that minimum is no hop away, by a way no higher than its lowest hop. Values are for the settled form unless they say otherwise. At charge 0 only forms with both H on metals were searched, and others may lie lower. At +2, which was searched less widely, the pair is H₂, or one H on metal with a hydroxyl near it. A formation energy has the Fermi level at the conduction edge, counts O from ½O₂ and H from ½H₂ at rest, and has Kumagai and Oba's correction for a charge's images. A level (q/q′) is the Fermi level at which those charges tie. Levels are counted from the same method's conduction edge in the perfect cell, with its atoms at rest, so a negative one is in the gap and a positive one in the band. A site that has no such form, as one that traps nothing, has no value. From each method's conduction edge, 29 levels lay on average 0.57 eV higher in r²SCAN than in the RPA with G₀W₀'s edge, and 0.40 higher in HSE06 (19 and 14% of G₀W₀'s gap). DD-PBE0's and HISS's differed from the RPA's by 2 and 5% of it (root mean squares), though their gaps are 17% wider. In a larger sample r²SCAN's offset from the RPA was about 60% greater in Ga₂O₃ than in In-rich films, and HSE06's 35% (from seven and eight levels), so both probably understate a fall in levels with Ga. Shallow forms may ionise in a larger cell, and are commonest in films with little Ga. We found no measured thermodynamic level or formation energy of this defect in an amorphous film, so those and their trends with composition are unchecked. HSE06's gap of amorphous InGaZnO₄ is 21% under measured ones, and DD-PBE0's and HISS's are 8 to 9% over."], "members": [{"member": "cell 1, site 110 (InGaZn)", "r²SCAN": -0.08, "HSE06": -0.32, "DD-PBE0": -0.81, "HISS": -0.58, "HSE06, relaxed": -0.35}, {"member": "cell 2, site 117 (In2Zn2)", "r²SCAN": 0.11, "HSE06": -0.11, "DD-PBE0": -0.63, "HISS": -0.46, "HSE06, relaxed": -0.15}, {"member": "cell 3, site 140 (Ga2Zn)", "r²SCAN": 0.54, "HSE06": 0.35, "DD-PBE0": -0.14, "HISS": 0.05, "HSE06, relaxed": 0.31}, {"member": "cell 4, site 124 (In2Zn2)", "r²SCAN": 0.52, "HSE06": 0.34, "DD-PBE0": -0.14, "HISS": 0.1, "HSE06, relaxed": 0.29}, {"member": "cell 5, site 151 (Ga2Zn)", "r²SCAN": 0.38, "HSE06": 0.18, "DD-PBE0": -0.36, "HISS": -0.22, "HSE06, relaxed": 0.15}, {"member": "cell 6, site 159 (In2Ga)", "r²SCAN": 0.46, "HSE06": 0.3, "DD-PBE0": -0.2, "HISS": -0.02, "HSE06, relaxed": 0.27}, {"member": "cell 7, site 142 (Ga2Zn2)", "r²SCAN": 0.71, "HSE06": 0.51, "DD-PBE0": -0.02, "HISS": 0.15, "HSE06, relaxed": 0.46}, {"member": "cell 8, site 75 (Ga2Zn)", "r²SCAN": 0.56, "HSE06": 0.37, "DD-PBE0": -0.13, "HISS": 0.07, "HSE06, relaxed": 0.33}], "agreement": {"margin": 0.05, "all methods": {"on_each_member's_sign": {"agree": 1, "disagree": 6, "too_close_to_tell": 1}, "on_each_pair's_order": {"agree": 22, "disagree": 0, "too_close_to_tell": 6}}, "HSE06 against r²SCAN": {"on_each_member's_sign": {"agree": 7, "disagree": 1}, "on_each_pair's_order": {"agree": 23, "disagree": 0, "too_close_to_tell": 5}, "mean_difference": -0.198, "mean_absolute_difference_as_percent_of_the_mean_size": 47.0, "mean_absolute_difference_in_changes_between_members_as_percent_of_their_mean_size": 9.6}, "DD-PBE0 against r²SCAN": {"on_each_member's_sign": {"agree": 1, "disagree": 6, "too_close_to_tell": 1}, "on_each_pair's_order": {"agree": 25, "disagree": 0, "too_close_to_tell": 3}, "mean_difference": -0.704, "mean_absolute_difference_as_percent_of_the_mean_size": 167.6, "mean_absolute_difference_in_changes_between_members_as_percent_of_their_mean_size": 13.8}, "HISS against r²SCAN": {"on_each_member's_sign": {"agree": 4, "disagree": 2, "too_close_to_tell": 2}, "on_each_pair's_order": {"agree": 24, "disagree": 0, "too_close_to_tell": 4}, "mean_difference": -0.514, "mean_absolute_difference_as_percent_of_the_mean_size": 122.3, "mean_absolute_difference_in_changes_between_members_as_percent_of_their_mean_size": 23.2}, "HSE06, relaxed against r²SCAN": {"on_each_member's_sign": {"agree": 7, "disagree": 1}, "on_each_pair's_order": {"agree": 23, "disagree": 0, "too_close_to_tell": 5}, "mean_difference": -0.236, "mean_absolute_difference_as_percent_of_the_mean_size": 56.2, "mean_absolute_difference_in_changes_between_members_as_percent_of_their_mean_size": 9.3}}}, {"quantity": "the formation energy at charge +2, in eV", "methods_and_checks": ["Plane-wave PAW DFT, in periodic amorphous cells of about 72 metal atoms that a learned potential quenched and r²SCAN relaxed. r²SCAN found the structures, and the hybrids are single points there. DD-PBE0 has 1/ε∞ of exact exchange, and HISS is a double range-separated hybrid. \"HSE06, relaxed\" is no single point, but has each structure converged again in HSE06. At each charge DFT relaxed starting structures about the site, and for a full shell that stayed there a learned potential proposed more. The lowest form at the site was taken, which needn't be the lowest in the cell. Where hops were searched, it then settled, step by step, into any lower minimum that it reaches with its electrons kept, either over less than 0.2 eV or, if that minimum is no hop away, by a way no higher than its lowest hop. Values are for the settled form unless they say otherwise. At charge 0 only forms with both H on metals were searched, and others may lie lower. At +2, which was searched less widely, the pair is H₂, or one H on metal with a hydroxyl near it. A formation energy has the Fermi level at the conduction edge, counts O from ½O₂ and H from ½H₂ at rest, and has Kumagai and Oba's correction for a charge's images. A level (q/q′) is the Fermi level at which those charges tie. Levels are counted from the same method's conduction edge in the perfect cell, with its atoms at rest, so a negative one is in the gap and a positive one in the band. A site that has no such form, as one that traps nothing, has no value. From each method's conduction edge, 29 levels lay on average 0.57 eV higher in r²SCAN than in the RPA with G₀W₀'s edge, and 0.40 higher in HSE06 (19 and 14% of G₀W₀'s gap). DD-PBE0's and HISS's differed from the RPA's by 2 and 5% of it (root mean squares), though their gaps are 17% wider. In a larger sample r²SCAN's offset from the RPA was about 60% greater in Ga₂O₃ than in In-rich films, and HSE06's 35% (from seven and eight levels), so both probably understate a fall in levels with Ga. Shallow forms may ionise in a larger cell, and are commonest in films with little Ga. We found no measured thermodynamic level or formation energy of this defect in an amorphous film, so those and their trends with composition are unchecked. HSE06's gap of amorphous InGaZnO₄ is 21% under measured ones, and DD-PBE0's and HISS's are 8 to 9% over."], "members": [{"member": "cell 1, site 110 (InGaZn)", "r²SCAN": 2.95, "HSE06": 3.37, "DD-PBE0": 4.48, "HISS": 4.4, "HSE06, relaxed": 3.43}, {"member": "cell 2, site 117 (In2Zn2)", "r²SCAN": 2.89, "HSE06": 3.16, "DD-PBE0": 4.26, "HISS": 4.19, "HSE06, relaxed": 3.24}, {"member": "cell 3, site 140 (Ga2Zn)", "r²SCAN": 2.43, "HSE06": 2.75, "DD-PBE0": 3.8, "HISS": 3.61, "HSE06, relaxed": 2.83}, {"member": "cell 4, site 124 (In2Zn2)", "r²SCAN": 2.61, "HSE06": 2.98, "DD-PBE0": 4.03, "HISS": 3.82, "HSE06, relaxed": 3.07}, {"member": "cell 5, site 151 (Ga2Zn)", "r²SCAN": 3.09, "HSE06": 3.37, "DD-PBE0": 4.49, "HISS": 4.41, "HSE06, relaxed": 3.42}, {"member": "cell 6, site 159 (In2Ga)", "r²SCAN": 2.97, "HSE06": 3.19, "DD-PBE0": 4.23, "HISS": 4.01, "HSE06, relaxed": 3.26}, {"member": "cell 7, site 142 (Ga2Zn2)", "r²SCAN": 2.83, "HSE06": 3.24, "DD-PBE0": 4.39, "HISS": 4.35, "HSE06, relaxed": 3.33}, {"member": "cell 8, site 75 (Ga2Zn)", "r²SCAN": 2.45, "HSE06": 2.74, "DD-PBE0": 3.77, "HISS": 3.57, "HSE06, relaxed": 2.82}], "agreement": {"margin": 0.05, "all methods": {"on_each_member's_sign": {"agree": 8, "disagree": 0}, "on_each_pair's_order": {"agree": 21, "disagree": 3, "too_close_to_tell": 4}}, "HSE06 against r²SCAN": {"on_each_member's_sign": {"agree": 8, "disagree": 0}, "on_each_pair's_order": {"agree": 22, "disagree": 1, "too_close_to_tell": 5}, "mean_difference": 0.323, "mean_absolute_difference_as_percent_of_the_mean_size": 11.6, "mean_absolute_difference_in_changes_between_members_as_percent_of_their_mean_size": 28.9}, "DD-PBE0 against r²SCAN": {"on_each_member's_sign": {"agree": 8, "disagree": 0}, "on_each_pair's_order": {"agree": 22, "disagree": 2, "too_close_to_tell": 4}, "mean_difference": 1.4, "mean_absolute_difference_as_percent_of_the_mean_size": 50.5, "mean_absolute_difference_in_changes_between_members_as_percent_of_their_mean_size": 40.1}, "HISS against r²SCAN": {"on_each_member's_sign": {"agree": 8, "disagree": 0}, "on_each_pair's_order": {"agree": 21, "disagree": 3, "too_close_to_tell": 4}, "mean_difference": 1.27, "mean_absolute_difference_as_percent_of_the_mean_size": 45.6, "mean_absolute_difference_in_changes_between_members_as_percent_of_their_mean_size": 66.5}, "HSE06, relaxed against r²SCAN": {"on_each_member's_sign": {"agree": 8, "disagree": 0}, "on_each_pair's_order": {"agree": 22, "disagree": 2, "too_close_to_tell": 4}, "mean_difference": 0.397, "mean_absolute_difference_as_percent_of_the_mean_size": 14.3, "mean_absolute_difference_in_changes_between_members_as_percent_of_their_mean_size": 31.1}}}, {"quantity": "the formation energy at charge 0, in eV", "methods_and_checks": ["Plane-wave PAW DFT, in periodic amorphous cells of about 72 metal atoms that a learned potential quenched and r²SCAN relaxed. r²SCAN found the structures, and the hybrids are single points there. DD-PBE0 has 1/ε∞ of exact exchange, and HISS is a double range-separated hybrid. \"HSE06, relaxed\" is no single point, but has each structure converged again in HSE06. At each charge DFT relaxed starting structures about the site, and for a full shell that stayed there a learned potential proposed more. The lowest form at the site was taken, which needn't be the lowest in the cell. Where hops were searched, it then settled, step by step, into any lower minimum that it reaches with its electrons kept, either over less than 0.2 eV or, if that minimum is no hop away, by a way no higher than its lowest hop. Values are for the settled form unless they say otherwise. At charge 0 only forms with both H on metals were searched, and others may lie lower. At +2, which was searched less widely, the pair is H₂, or one H on metal with a hydroxyl near it. A formation energy has the Fermi level at the conduction edge, counts O from ½O₂ and H from ½H₂ at rest, and has Kumagai and Oba's correction for a charge's images. A level (q/q′) is the Fermi level at which those charges tie. Levels are counted from the same method's conduction edge in the perfect cell, with its atoms at rest, so a negative one is in the gap and a positive one in the band. A site that has no such form, as one that traps nothing, has no value. From each method's conduction edge, 29 levels lay on average 0.57 eV higher in r²SCAN than in the RPA with G₀W₀'s edge, and 0.40 higher in HSE06 (19 and 14% of G₀W₀'s gap). DD-PBE0's and HISS's differed from the RPA's by 2 and 5% of it (root mean squares), though their gaps are 17% wider. In a larger sample r²SCAN's offset from the RPA was about 60% greater in Ga₂O₃ than in In-rich films, and HSE06's 35% (from seven and eight levels), so both probably understate a fall in levels with Ga. Shallow forms may ionise in a larger cell, and are commonest in films with little Ga. We found no measured thermodynamic level or formation energy of this defect in an amorphous film, so those and their trends with composition are unchecked. HSE06's gap of amorphous InGaZnO₄ is 21% under measured ones, and DD-PBE0's and HISS's are 8 to 9% over."], "members": [{"member": "cell 1, site 110 (InGaZn)", "r²SCAN": 4.06, "HSE06": 4.07, "DD-PBE0": 4.16, "HISS": 4.4, "HSE06, relaxed": 4.06}, {"member": "cell 2, site 117 (In2Zn2)", "r²SCAN": 3.81, "HSE06": 3.67, "DD-PBE0": 3.69, "HISS": 3.86, "HSE06, relaxed": 3.67}, {"member": "cell 3, site 140 (Ga2Zn)", "r²SCAN": 3.5, "HSE06": 3.45, "DD-PBE0": 3.51, "HISS": 3.7, "HSE06, relaxed": 3.46}, {"member": "cell 4, site 124 (In2Zn2)", "r²SCAN": 3.65, "HSE06": 3.66, "DD-PBE0": 3.75, "HISS": 4.03, "HSE06, relaxed": 3.66}, {"member": "cell 5, site 151 (Ga2Zn)", "r²SCAN": 3.92, "HSE06": 3.88, "DD-PBE0": 3.91, "HISS": 4.06, "HSE06, relaxed": 3.88}, {"member": "cell 6, site 159 (In2Ga)", "r²SCAN": 3.9, "HSE06": 3.8, "DD-PBE0": 3.83, "HISS": 3.97, "HSE06, relaxed": 3.79}, {"member": "cell 7, site 142 (Ga2Zn2)", "r²SCAN": 4.32, "HSE06": 4.34, "DD-PBE0": 4.44, "HISS": 4.75, "HSE06, relaxed": 4.34}, {"member": "cell 8, site 75 (Ga2Zn)", "r²SCAN": 3.56, "HSE06": 3.48, "DD-PBE0": 3.52, "HISS": 3.71, "HSE06, relaxed": 3.49}], "agreement": {"margin": 0.05, "all methods": {"on_each_member's_sign": {"agree": 8, "disagree": 0}, "on_each_pair's_order": {"agree": 23, "disagree": 2, "too_close_to_tell": 3}}, "HSE06 against r²SCAN": {"on_each_member's_sign": {"agree": 8, "disagree": 0}, "on_each_pair's_order": {"agree": 25, "disagree": 0, "too_close_to_tell": 3}, "mean_difference": -0.0462, "mean_absolute_difference_as_percent_of_the_mean_size": 1.5, "mean_absolute_difference_in_changes_between_members_as_percent_of_their_mean_size": 21.3}, "DD-PBE0 against r²SCAN": {"on_each_member's_sign": {"agree": 8, "disagree": 0}, "on_each_pair's_order": {"agree": 25, "disagree": 1, "too_close_to_tell": 2}, "mean_difference": 0.0113, "mean_absolute_difference_as_percent_of_the_mean_size": 1.9, "mean_absolute_difference_in_changes_between_members_as_percent_of_their_mean_size": 32.5}, "HISS against r²SCAN": {"on_each_member's_sign": {"agree": 8, "disagree": 0}, "on_each_pair's_order": {"agree": 23, "disagree": 2, "too_close_to_tell": 3}, "mean_difference": 0.22, "mean_absolute_difference_as_percent_of_the_mean_size": 5.7, "mean_absolute_difference_in_changes_between_members_as_percent_of_their_mean_size": 53.2}, "HSE06, relaxed against r²SCAN": {"on_each_member's_sign": {"agree": 8, "disagree": 0}, "on_each_pair's_order": {"agree": 25, "disagree": 0, "too_close_to_tell": 3}, "mean_difference": -0.0463, "mean_absolute_difference_as_percent_of_the_mean_size": 1.4, "mean_absolute_difference_in_changes_between_members_as_percent_of_their_mean_size": 21.1}}}, {"quantity": "the energy of filling the same site's vacancy from H₂, from charge 0 to 0, for each H and with electrons at the conduction edge, in eV", "methods_and_checks": ["Plane-wave PAW DFT, in periodic amorphous cells of about 72 metal atoms that a learned potential quenched and r²SCAN relaxed. r²SCAN found the structures, and the hybrids are single points there. DD-PBE0 has 1/ε∞ of exact exchange, and HISS is a double range-separated hybrid. \"HSE06, relaxed\" is no single point, but has each structure converged again in HSE06. At each charge DFT relaxed starting structures about the site, and for a full shell that stayed there a learned potential proposed more. The lowest form at the site was taken, which needn't be the lowest in the cell. Where hops were searched, it then settled, step by step, into any lower minimum that it reaches with its electrons kept, either over less than 0.2 eV or, if that minimum is no hop away, by a way no higher than its lowest hop. Values are for the settled form unless they say otherwise. At charge 0 only forms with both H on metals were searched, and others may lie lower. At +2, which was searched less widely, the pair is H₂, or one H on metal with a hydroxyl near it. A formation energy has the Fermi level at the conduction edge, counts O from ½O₂ and H from ½H₂ at rest, and has Kumagai and Oba's correction for a charge's images. A level (q/q′) is the Fermi level at which those charges tie. Levels are counted from the same method's conduction edge in the perfect cell, with its atoms at rest, so a negative one is in the gap and a positive one in the band. A site that has no such form, as one that traps nothing, has no value. From each method's conduction edge, 29 levels lay on average 0.57 eV higher in r²SCAN than in the RPA with G₀W₀'s edge, and 0.40 higher in HSE06 (19 and 14% of G₀W₀'s gap). DD-PBE0's and HISS's differed from the RPA's by 2 and 5% of it (root mean squares), though their gaps are 17% wider. In a larger sample r²SCAN's offset from the RPA was about 60% greater in Ga₂O₃ than in In-rich films, and HSE06's 35% (from seven and eight levels), so both probably understate a fall in levels with Ga. Shallow forms may ionise in a larger cell, and are commonest in films with little Ga. We found no measured thermodynamic level or formation energy of this defect in an amorphous film, so those and their trends with composition are unchecked. HSE06's gap of amorphous InGaZnO₄ is 21% under measured ones, and DD-PBE0's and HISS's are 8 to 9% over."], "members": [{"member": "cell 1, site 110 (InGaZn)", "r²SCAN": 0.2, "HSE06": 0.28, "DD-PBE0": 0.26, "HISS": 0.23, "HSE06, relaxed": 0.28}, {"member": "cell 2, site 117 (In2Zn2)", "r²SCAN": 0.19, "HSE06": 0.23, "DD-PBE0": 0.18, "HISS": 0.11, "HSE06, relaxed": 0.23}, {"member": "cell 3, site 140 (Ga2Zn)", "r²SCAN": -0.2, "HSE06": -0.3, "DD-PBE0": -0.41, "HISS": -0.58, "HSE06, relaxed": -0.3}, {"member": "cell 4, site 124 (In2Zn2)", "r²SCAN": -0.18, "HSE06": -0.1, "DD-PBE0": -0.09, "HISS": -0.1, "HSE06, relaxed": -0.09}, {"member": "cell 5, site 151 (Ga2Zn)", "r²SCAN": 0.2, "HSE06": 0.27, "DD-PBE0": 0.24, "HISS": 0.16, "HSE06, relaxed": 0.27}, {"member": "cell 6, site 159 (In2Ga)", "r²SCAN": -0.06, "HSE06": -0.03, "DD-PBE0": -0.09, "HISS": -0.2, "HSE06, relaxed": -0.02}, {"member": "cell 7, site 142 (Ga2Zn2)", "r²SCAN": 0.04, "HSE06": 0.1, "DD-PBE0": 0.1, "HISS": 0.1, "HSE06, relaxed": 0.11}, {"member": "cell 8, site 75 (Ga2Zn)", "r²SCAN": 0.04, "HSE06": 0.06, "DD-PBE0": 0.01, "HISS": -0.05, "HSE06, relaxed": 0.05}], "agreement": {"margin": 0.05, "all methods": {"on_each_member's_sign": {"agree": 5, "disagree": 0, "too_close_to_tell": 3}, "on_each_pair's_order": {"agree": 20, "disagree": 1, "too_close_to_tell": 7}}, "HSE06 against r²SCAN": {"on_each_member's_sign": {"agree": 5, "disagree": 0, "too_close_to_tell": 3}, "on_each_pair's_order": {"agree": 23, "disagree": 0, "too_close_to_tell": 5}, "mean_difference": 0.035, "mean_absolute_difference_as_percent_of_the_mean_size": 43.2, "mean_absolute_difference_in_changes_between_members_as_percent_of_their_mean_size": 31.2}, "DD-PBE0 against r²SCAN": {"on_each_member's_sign": {"agree": 6, "disagree": 0, "too_close_to_tell": 2}, "on_each_pair's_order": {"agree": 22, "disagree": 0, "too_close_to_tell": 6}, "mean_difference": -0.00375, "mean_absolute_difference_as_percent_of_the_mean_size": 47.7, "mean_absolute_difference_in_changes_between_members_as_percent_of_their_mean_size": 52.7}, "HISS against r²SCAN": {"on_each_member's_sign": {"agree": 6, "disagree": 0, "too_close_to_tell": 2}, "on_each_pair's_order": {"agree": 20, "disagree": 1, "too_close_to_tell": 7}, "mean_difference": -0.07, "mean_absolute_difference_as_percent_of_the_mean_size": 81.1, "mean_absolute_difference_in_changes_between_members_as_percent_of_their_mean_size": 84.8}, "HSE06, relaxed against r²SCAN": {"on_each_member's_sign": {"agree": 5, "disagree": 0, "too_close_to_tell": 3}, "on_each_pair's_order": {"agree": 23, "disagree": 0, "too_close_to_tell": 5}, "mean_difference": 0.0375, "mean_absolute_difference_as_percent_of_the_mean_size": 45.0, "mean_absolute_difference_in_changes_between_members_as_percent_of_their_mean_size": 33.0}}}, {"quantity": "the energy of filling the same site's vacancy from H₂, from charge +2 to 0, for each H and with electrons at the conduction edge, in eV", "methods_and_checks": ["Plane-wave PAW DFT, in periodic amorphous cells of about 72 metal atoms that a learned potential quenched and r²SCAN relaxed. r²SCAN found the structures, and the hybrids are single points there. DD-PBE0 has 1/ε∞ of exact exchange, and HISS is a double range-separated hybrid. \"HSE06, relaxed\" is no single point, but has each structure converged again in HSE06. At each charge DFT relaxed starting structures about the site, and for a full shell that stayed there a learned potential proposed more. The lowest form at the site was taken, which needn't be the lowest in the cell. Where hops were searched, it then settled, step by step, into any lower minimum that it reaches with its electrons kept, either over less than 0.2 eV or, if that minimum is no hop away, by a way no higher than its lowest hop. Values are for the settled form unless they say otherwise. At charge 0 only forms with both H on metals were searched, and others may lie lower. At +2, which was searched less widely, the pair is H₂, or one H on metal with a hydroxyl near it. A formation energy has the Fermi level at the conduction edge, counts O from ½O₂ and H from ½H₂ at rest, and has Kumagai and Oba's correction for a charge's images. A level (q/q′) is the Fermi level at which those charges tie. Levels are counted from the same method's conduction edge in the perfect cell, with its atoms at rest, so a negative one is in the gap and a positive one in the band. A site that has no such form, as one that traps nothing, has no value. From each method's conduction edge, 29 levels lay on average 0.57 eV higher in r²SCAN than in the RPA with G₀W₀'s edge, and 0.40 higher in HSE06 (19 and 14% of G₀W₀'s gap). DD-PBE0's and HISS's differed from the RPA's by 2 and 5% of it (root mean squares), though their gaps are 17% wider. In a larger sample r²SCAN's offset from the RPA was about 60% greater in Ga₂O₃ than in In-rich films, and HSE06's 35% (from seven and eight levels), so both probably understate a fall in levels with Ga. Shallow forms may ionise in a larger cell, and are commonest in films with little Ga. We found no measured thermodynamic level or formation energy of this defect in an amorphous film, so those and their trends with composition are unchecked. HSE06's gap of amorphous InGaZnO₄ is 21% under measured ones, and DD-PBE0's and HISS's are 8 to 9% over."], "members": [{"member": "cell 1, site 110 (InGaZn)", "r²SCAN": -0.06, "HSE06": -0.19, "DD-PBE0": -0.71, "HISS": -0.54, "HSE06, relaxed": -0.23}, {"member": "cell 2, site 117 (In2Zn2)", "r²SCAN": 0.27, "HSE06": 0.01, "DD-PBE0": -0.6, "HISS": -0.55, "HSE06, relaxed": -0.04}, {"member": "cell 3, site 140 (Ga2Zn)", "r²SCAN": 0.1, "HSE06": -0.05, "DD-PBE0": -0.63, "HISS": -0.52, "HSE06, relaxed": -0.11}, {"member": "cell 4, site 124 (In2Zn2)", "r²SCAN": -0.04, "HSE06": -0.19, "DD-PBE0": -0.72, "HISS": -0.51, "HSE06, relaxed": -0.22}, {"member": "cell 5, site 151 (Ga2Zn)", "r²SCAN": -0.13, "HSE06": -0.21, "DD-PBE0": -0.71, "HISS": -0.58, "HSE06, relaxed": -0.24}, {"member": "cell 6, site 159 (In2Ga)", "r²SCAN": -0.31, "HSE06": -0.49, "DD-PBE0": -1.02, "HISS": -0.89, "HSE06, relaxed": -0.53}, {"member": "cell 7, site 142 (Ga2Zn2)", "r²SCAN": 0.38, "HSE06": 0.3, "DD-PBE0": -0.18, "HISS": 0.07, "HSE06, relaxed": 0.26}, {"member": "cell 8, site 75 (Ga2Zn)", "r²SCAN": -0.36, "HSE06": -0.56, "DD-PBE0": -1.08, "HISS": -0.91, "HSE06, relaxed": -0.59}], "agreement": {"margin": 0.05, "all methods": {"on_each_member's_sign": {"agree": 4, "disagree": 3, "too_close_to_tell": 1}, "on_each_pair's_order": {"agree": 18, "disagree": 0, "too_close_to_tell": 10}}, "HSE06 against r²SCAN": {"on_each_member's_sign": {"agree": 5, "disagree": 0, "too_close_to_tell": 3}, "on_each_pair's_order": {"agree": 24, "disagree": 0, "too_close_to_tell": 4}, "mean_difference": -0.154, "mean_absolute_difference_as_percent_of_the_mean_size": 74.5, "mean_absolute_difference_in_changes_between_members_as_percent_of_their_mean_size": 22.9}, "DD-PBE0 against r²SCAN": {"on_each_member's_sign": {"agree": 4, "disagree": 3, "too_close_to_tell": 1}, "on_each_pair's_order": {"agree": 23, "disagree": 0, "too_close_to_tell": 5}, "mean_difference": -0.688, "mean_absolute_difference_as_percent_of_the_mean_size": 333.3, "mean_absolute_difference_in_changes_between_members_as_percent_of_their_mean_size": 35.9}, "HISS against r²SCAN": {"on_each_member's_sign": {"agree": 5, "disagree": 2, "too_close_to_tell": 1}, "on_each_pair's_order": {"agree": 19, "disagree": 0, "too_close_to_tell": 9}, "mean_difference": -0.535, "mean_absolute_difference_as_percent_of_the_mean_size": 259.4, "mean_absolute_difference_in_changes_between_members_as_percent_of_their_mean_size": 54.8}, "HSE06, relaxed against r²SCAN": {"on_each_member's_sign": {"agree": 5, "disagree": 1, "too_close_to_tell": 2}, "on_each_pair's_order": {"agree": 24, "disagree": 0, "too_close_to_tell": 4}, "mean_difference": -0.194, "mean_absolute_difference_as_percent_of_the_mean_size": 93.9, "mean_absolute_difference_in_changes_between_members_as_percent_of_their_mean_size": 24.2}}}, {"quantity": "the barrier of the lowest hop found at charge 0 (H moves among the metals), in eV", "methods_and_checks": ["Plane-wave PAW DFT, in periodic amorphous cells of about 72 metal atoms that a learned potential quenched and r²SCAN relaxed. r²SCAN found the structures, and the hybrids are single points there. DD-PBE0 has 1/ε∞ of exact exchange, and HISS is a double range-separated hybrid. \"HSE06, relaxed\" is no single point, but has each structure converged again in HSE06. At each charge DFT relaxed starting structures about the site, and for a full shell that stayed there a learned potential proposed more. The lowest form at the site was taken, which needn't be the lowest in the cell. Where hops were searched, it then settled, step by step, into any lower minimum that it reaches with its electrons kept, either over less than 0.2 eV or, if that minimum is no hop away, by a way no higher than its lowest hop. Values are for the settled form unless they say otherwise. At charge 0 only forms with both H on metals were searched, and others may lie lower. At +2, which was searched less widely, the pair is H₂, or one H on metal with a hydroxyl near it. A hop moves an O or H by over 1.5 Å to another site, or changes what an H is bonded to. It keeps any trapped electrons at every minimum and saddle on its way, and in r²SCAN has a barrier back of at least 0.15 eV. Its barrier is r²SCAN's highest saddle over the start, with no zero-point energy or correction for images. Where it has several, those within 0.1 eV of that one were tested too, and some lower ones, as where its prefactor is large. Its rate adds the waiting time over any of them that lengthens the wait by a quarter or more in some method. An untested one may still be the slowest. A rate is along that one way, and counts no time in any minimum but the start. A hop's end may fall further. A single hop may be undone, so these aren't the activation energies of diffusion. A hop is a site's lowest of its sort in r²SCAN, even where the defect would sooner ionise. A site has no value where none of that sort was converged, and may have none where its search suggests a lower one, so those that have one needn't be typical. Nor has it one in a method in which the hop is shallow, with a filled level at its start or a counted saddle over the conduction edge or within 0.3 eV of it. Against the RPA at the same structures, 36 barriers of defects with H were on average 12% lower in r²SCAN, and 7 to 8% in HSE06 and DD-PBE0, while HISS's scattered by 12%. For 24 of bare vacancies, the root mean square difference was 5% in HSE06 and DD-PBE0, 10% in r²SCAN and 14% in HISS. Converged again in cells eight times as large, in r²SCAN at the lower cutoff, 61 barriers moved by 0.10 eV (root mean square; 12% of their mean), and most where the defect rearranges the film widely. Nine more had saddles whose filled level lay over r²SCAN's conduction edge or within 0.3 eV of it, and at least four of those ionised. Even with their electrons kept at the defect, the nine fell by 25% on average (17% in HSE06 at those structures), and two by over 75%. We found no measured barrier or rate that is known to be this defect's, so these values are unchecked. Models of films' anneals and transistors' drift that were built on like calculations have missed their tests against measurements."], "members": [{"member": "cell 1, site 110 (InGaZn)", "r²SCAN": 0.47, "HSE06": 0.34, "DD-PBE0": 0.28, "HISS": 0.23, "HSE06, relaxed": 0.34}, {"member": "cell 2, site 117 (In2Zn2)", "r²SCAN": 0.72, "HSE06": 0.77, "DD-PBE0": 0.8, "HISS": 0.84, "HSE06, relaxed": 0.77}, {"member": "cell 3, site 140 (Ga2Zn)", "r²SCAN": 0.73, "HSE06": 0.72, "DD-PBE0": 0.74, "HISS": 0.82, "HSE06, relaxed": 0.71}, {"member": "cell 4, site 124 (In2Zn2)", "r²SCAN": 0.81, "HSE06": 0.81, "DD-PBE0": 0.84, "HISS": 0.86, "HSE06, relaxed": 0.79}, {"member": "cell 5, site 151 (Ga2Zn)", "r²SCAN": 1.46, "HSE06": 1.45, "DD-PBE0": 1.52, "HISS": 1.66, "HSE06, relaxed": 1.45}, {"member": "cell 6, site 159 (In2Ga)", "r²SCAN": 0.33, "HSE06": 0.39, "DD-PBE0": 0.42, "HISS": 0.54, "HSE06, relaxed": 0.42}, {"member": "cell 8, site 75 (Ga2Zn)", "r²SCAN": 0.88, "HSE06": 0.91, "DD-PBE0": 0.94, "HISS": 1.02, "HSE06, relaxed": 0.89}], "agreement": {"margin": 0.05, "all methods": {"on_each_member's_sign": {"agree": 7, "disagree": 0}, "on_each_pair's_order": {"agree": 17, "disagree": 1, "too_close_to_tell": 3}}, "HSE06 against r²SCAN": {"on_each_member's_sign": {"agree": 7, "disagree": 0}, "on_each_pair's_order": {"agree": 18, "disagree": 0, "too_close_to_tell": 3}, "mean_difference": -0.00143, "mean_absolute_difference_as_percent_of_the_mean_size": 5.4, "mean_absolute_difference_in_changes_between_members_as_percent_of_their_mean_size": 17.0}, "DD-PBE0 against r²SCAN": {"on_each_member's_sign": {"agree": 7, "disagree": 0}, "on_each_pair's_order": {"agree": 18, "disagree": 1, "too_close_to_tell": 2}, "mean_difference": 0.02, "mean_absolute_difference_as_percent_of_the_mean_size": 9.6, "mean_absolute_difference_in_changes_between_members_as_percent_of_their_mean_size": 23.5}, "HISS against r²SCAN": {"on_each_member's_sign": {"agree": 7, "disagree": 0}, "on_each_pair's_order": {"agree": 17, "disagree": 1, "too_close_to_tell": 3}, "mean_difference": 0.0814, "mean_absolute_difference_as_percent_of_the_mean_size": 19.4, "mean_absolute_difference_in_changes_between_members_as_percent_of_their_mean_size": 39.5}, "HSE06, relaxed against r²SCAN": {"on_each_member's_sign": {"agree": 7, "disagree": 0}, "on_each_pair's_order": {"agree": 18, "disagree": 1, "too_close_to_tell": 2}, "mean_difference": -0.00429, "mean_absolute_difference_as_percent_of_the_mean_size": 6.1, "mean_absolute_difference_in_changes_between_members_as_percent_of_their_mean_size": 19.3}}}, {"quantity": "the barrier of the lowest hop found at charge 0 (from two H on metals to H₂), in eV", "methods_and_checks": ["Plane-wave PAW DFT, in periodic amorphous cells of about 72 metal atoms that a learned potential quenched and r²SCAN relaxed. r²SCAN found the structures, and the hybrids are single points there. DD-PBE0 has 1/ε∞ of exact exchange, and HISS is a double range-separated hybrid. \"HSE06, relaxed\" is no single point, but has each structure converged again in HSE06. At each charge DFT relaxed starting structures about the site, and for a full shell that stayed there a learned potential proposed more. The lowest form at the site was taken, which needn't be the lowest in the cell. Where hops were searched, it then settled, step by step, into any lower minimum that it reaches with its electrons kept, either over less than 0.2 eV or, if that minimum is no hop away, by a way no higher than its lowest hop. Values are for the settled form unless they say otherwise. At charge 0 only forms with both H on metals were searched, and others may lie lower. At +2, which was searched less widely, the pair is H₂, or one H on metal with a hydroxyl near it. A hop moves an O or H by over 1.5 Å to another site, or changes what an H is bonded to. It keeps any trapped electrons at every minimum and saddle on its way, and in r²SCAN has a barrier back of at least 0.15 eV. Its barrier is r²SCAN's highest saddle over the start, with no zero-point energy or correction for images. Where it has several, those within 0.1 eV of that one were tested too, and some lower ones, as where its prefactor is large. Its rate adds the waiting time over any of them that lengthens the wait by a quarter or more in some method. An untested one may still be the slowest. A rate is along that one way, and counts no time in any minimum but the start. A hop's end may fall further. A single hop may be undone, so these aren't the activation energies of diffusion. A hop is a site's lowest of its sort in r²SCAN, even where the defect would sooner ionise. A site has no value where none of that sort was converged, and may have none where its search suggests a lower one, so those that have one needn't be typical. Nor has it one in a method in which the hop is shallow, with a filled level at its start or a counted saddle over the conduction edge or within 0.3 eV of it. Against the RPA at the same structures, 36 barriers of defects with H were on average 12% lower in r²SCAN, and 7 to 8% in HSE06 and DD-PBE0, while HISS's scattered by 12%. For 24 of bare vacancies, the root mean square difference was 5% in HSE06 and DD-PBE0, 10% in r²SCAN and 14% in HISS. Converged again in cells eight times as large, in r²SCAN at the lower cutoff, 61 barriers moved by 0.10 eV (root mean square; 12% of their mean), and most where the defect rearranges the film widely. Nine more had saddles whose filled level lay over r²SCAN's conduction edge or within 0.3 eV of it, and at least four of those ionised. Even with their electrons kept at the defect, the nine fell by 25% on average (17% in HSE06 at those structures), and two by over 75%. We found no measured barrier or rate that is known to be this defect's, so these values are unchecked. Models of films' anneals and transistors' drift that were built on like calculations have missed their tests against measurements."], "members": [{"member": "cell 1, site 110 (InGaZn)", "r²SCAN": 1.73, "HSE06": 1.82, "DD-PBE0": 1.9, "HISS": 2.03, "HSE06, relaxed": 1.81}, {"member": "cell 2, site 117 (In2Zn2)", "r²SCAN": 1.55, "HSE06": 1.58, "DD-PBE0": 1.64, "HISS": 1.7, "HSE06, relaxed": 1.59}, {"member": "cell 3, site 140 (Ga2Zn)", "r²SCAN": 1.57, "HSE06": 1.65, "DD-PBE0": 1.72, "HISS": 1.85, "HSE06, relaxed": 1.65}, {"member": "cell 4, site 124 (In2Zn2)", "r²SCAN": 1.57, "HSE06": 1.59, "DD-PBE0": 1.64, "HISS": 1.71, "HSE06, relaxed": 1.57}, {"member": "cell 5, site 151 (Ga2Zn)", "r²SCAN": 1.06, "HSE06": 1.1, "DD-PBE0": 1.16, "HISS": 1.27, "HSE06, relaxed": 1.11}, {"member": "cell 6, site 159 (In2Ga)", "r²SCAN": 1.06, "HSE06": 1.22, "DD-PBE0": 1.34, "HISS": 1.55, "HSE06, relaxed": 1.23}, {"member": "cell 7, site 142 (Ga2Zn2)", "r²SCAN": 0.93, "HSE06": 0.99, "DD-PBE0": 1.01, "HISS": 1.01, "HSE06, relaxed": 0.98}, {"member": "cell 8, site 75 (Ga2Zn)", "r²SCAN": 1.14, "HSE06": 1.25, "DD-PBE0": 1.36, "HISS": 1.5, "HSE06, relaxed": 1.26}], "agreement": {"margin": 0.05, "all methods": {"on_each_member's_sign": {"agree": 8, "disagree": 0}, "on_each_pair's_order": {"agree": 23, "disagree": 0, "too_close_to_tell": 5}}, "HSE06 against r²SCAN": {"on_each_member's_sign": {"agree": 8, "disagree": 0}, "on_each_pair's_order": {"agree": 23, "disagree": 0, "too_close_to_tell": 5}, "mean_difference": 0.0737, "mean_absolute_difference_as_percent_of_the_mean_size": 5.6, "mean_absolute_difference_in_changes_between_members_as_percent_of_their_mean_size": 15.4}, "DD-PBE0 against r²SCAN": {"on_each_member's_sign": {"agree": 8, "disagree": 0}, "on_each_pair's_order": {"agree": 23, "disagree": 0, "too_close_to_tell": 5}, "mean_difference": 0.145, "mean_absolute_difference_as_percent_of_the_mean_size": 10.9, "mean_absolute_difference_in_changes_between_members_as_percent_of_their_mean_size": 24.4}, "HISS against r²SCAN": {"on_each_member's_sign": {"agree": 8, "disagree": 0}, "on_each_pair's_order": {"agree": 23, "disagree": 0, "too_close_to_tell": 5}, "mean_difference": 0.251, "mean_absolute_difference_as_percent_of_the_mean_size": 18.9, "mean_absolute_difference_in_changes_between_members_as_percent_of_their_mean_size": 44.5}, "HSE06, relaxed against r²SCAN": {"on_each_member's_sign": {"agree": 8, "disagree": 0}, "on_each_pair's_order": {"agree": 23, "disagree": 0, "too_close_to_tell": 5}, "mean_difference": 0.0737, "mean_absolute_difference_as_percent_of_the_mean_size": 5.6, "mean_absolute_difference_in_changes_between_members_as_percent_of_their_mean_size": 16.9}}}, {"quantity": "the barrier of the lowest hop found at charge 0 (from two H on metals to one H on metal and a hydroxyl), in eV", "methods_and_checks": ["Plane-wave PAW DFT, in periodic amorphous cells of about 72 metal atoms that a learned potential quenched and r²SCAN relaxed. r²SCAN found the structures, and the hybrids are single points there. DD-PBE0 has 1/ε∞ of exact exchange, and HISS is a double range-separated hybrid. \"HSE06, relaxed\" is no single point, but has each structure converged again in HSE06. At each charge DFT relaxed starting structures about the site, and for a full shell that stayed there a learned potential proposed more. The lowest form at the site was taken, which needn't be the lowest in the cell. Where hops were searched, it then settled, step by step, into any lower minimum that it reaches with its electrons kept, either over less than 0.2 eV or, if that minimum is no hop away, by a way no higher than its lowest hop. Values are for the settled form unless they say otherwise. At charge 0 only forms with both H on metals were searched, and others may lie lower. At +2, which was searched less widely, the pair is H₂, or one H on metal with a hydroxyl near it. A hop moves an O or H by over 1.5 Å to another site, or changes what an H is bonded to. It keeps any trapped electrons at every minimum and saddle on its way, and in r²SCAN has a barrier back of at least 0.15 eV. Its barrier is r²SCAN's highest saddle over the start, with no zero-point energy or correction for images. Where it has several, those within 0.1 eV of that one were tested too, and some lower ones, as where its prefactor is large. Its rate adds the waiting time over any of them that lengthens the wait by a quarter or more in some method. An untested one may still be the slowest. A rate is along that one way, and counts no time in any minimum but the start. A hop's end may fall further. A single hop may be undone, so these aren't the activation energies of diffusion. A hop is a site's lowest of its sort in r²SCAN, even where the defect would sooner ionise. A site has no value where none of that sort was converged, and may have none where its search suggests a lower one, so those that have one needn't be typical. Nor has it one in a method in which the hop is shallow, with a filled level at its start or a counted saddle over the conduction edge or within 0.3 eV of it. Against the RPA at the same structures, 36 barriers of defects with H were on average 12% lower in r²SCAN, and 7 to 8% in HSE06 and DD-PBE0, while HISS's scattered by 12%. For 24 of bare vacancies, the root mean square difference was 5% in HSE06 and DD-PBE0, 10% in r²SCAN and 14% in HISS. Converged again in cells eight times as large, in r²SCAN at the lower cutoff, 61 barriers moved by 0.10 eV (root mean square; 12% of their mean), and most where the defect rearranges the film widely. Nine more had saddles whose filled level lay over r²SCAN's conduction edge or within 0.3 eV of it, and at least four of those ionised. Even with their electrons kept at the defect, the nine fell by 25% on average (17% in HSE06 at those structures), and two by over 75%. We found no measured barrier or rate that is known to be this defect's, so these values are unchecked. Models of films' anneals and transistors' drift that were built on like calculations have missed their tests against measurements."], "members": [{"member": "cell 2, site 117 (In2Zn2)", "r²SCAN": 1.49, "HSE06": 1.56, "DD-PBE0": 1.63, "HISS": 1.76, "HSE06, relaxed": 1.57}, {"member": "cell 4, site 124 (In2Zn2)", "r²SCAN": 1.68, "HSE06": 1.63, "DD-PBE0": 1.65, "HISS": 1.68, "HSE06, relaxed": 1.62}, {"member": "cell 5, site 151 (Ga2Zn)", "r²SCAN": 1.19, "HSE06": 1.2, "DD-PBE0": 1.27, "HISS": 1.35, "HSE06, relaxed": 1.18}, {"member": "cell 6, site 159 (In2Ga)", "r²SCAN": 1.52, "HSE06": 1.65, "DD-PBE0": 1.78, "HISS": 1.98, "HSE06, relaxed": 1.61}, {"member": "cell 7, site 142 (Ga2Zn2)", "r²SCAN": 1.82, "HSE06": 1.91, "DD-PBE0": 1.98, "HISS": 2.14, "HSE06, relaxed": 1.9}, {"member": "cell 8, site 75 (Ga2Zn)", "r²SCAN": 2.14, "HSE06": 2.22, "DD-PBE0": 2.32, "HISS": 2.51, "HSE06, relaxed": 2.21}], "agreement": {"margin": 0.05, "all methods": {"on_each_member's_sign": {"agree": 6, "disagree": 0}, "on_each_pair's_order": {"agree": 12, "disagree": 2, "too_close_to_tell": 1}}, "HSE06 against r²SCAN": {"on_each_member's_sign": {"agree": 6, "disagree": 0}, "on_each_pair's_order": {"agree": 13, "disagree": 0, "too_close_to_tell": 2}, "mean_difference": 0.055, "mean_absolute_difference_as_percent_of_the_mean_size": 4.4, "mean_absolute_difference_in_changes_between_members_as_percent_of_their_mean_size": 19.5}, "DD-PBE0 against r²SCAN": {"on_each_member's_sign": {"agree": 6, "disagree": 0}, "on_each_pair's_order": {"agree": 12, "disagree": 1, "too_close_to_tell": 2}, "mean_difference": 0.132, "mean_absolute_difference_as_percent_of_the_mean_size": 8.6, "mean_absolute_difference_in_changes_between_members_as_percent_of_their_mean_size": 30.0}, "HISS against r²SCAN": {"on_each_member's_sign": {"agree": 6, "disagree": 0}, "on_each_pair's_order": {"agree": 12, "disagree": 2, "too_close_to_tell": 1}, "mean_difference": 0.263, "mean_absolute_difference_as_percent_of_the_mean_size": 16.1, "mean_absolute_difference_in_changes_between_members_as_percent_of_their_mean_size": 50.5}, "HSE06, relaxed against r²SCAN": {"on_each_member's_sign": {"agree": 6, "disagree": 0}, "on_each_pair's_order": {"agree": 12, "disagree": 0, "too_close_to_tell": 3}, "mean_difference": 0.0417, "mean_absolute_difference_as_percent_of_the_mean_size": 4.0, "mean_absolute_difference_in_changes_between_members_as_percent_of_their_mean_size": 17.5}}}]}